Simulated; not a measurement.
{"formula": "Ni3ZnGa3", "space_group": "Ia-3d", "property": "orbital make-up of the electronic states", "method": {"name": "r²SCAN, with Löwdin's projections of the states", "program": "our DFT code", "known_error": "In our tests on 61 crystals, our DFT code and VASP agreed within 0.05 eV on a centre and 1 point on a share nine times in ten, but another choice of orbitals often changes a share by 10 to 60% of itself, and typically moves a centre by 0.1 eV, or by 0.3 for an early metal's d and 0.7 for a metal's p."}, "notes": ["Our DFT code projects the states on free atoms' orbitals, made orthogonal by Löwdin's method, and our own script averages over energy, so counts and shares are approximate.", "A shell's centre is the mean energy of the middle 80% of its filled states, over all its element's atoms, and its marks are the means around their 10% and 90% points. Its count includes its share of the bonds, so a formally empty shell has one too.", "In our tests against measurement (in arXiv:1505.05245 and arXiv:2007.11150), r²SCAN put the d states of Zn and Cd 1.6 to 3.2 eV too high.", "Energies are from the Fermi level, and states are counted down to −12 eV, or −17 for Zn 3d, Ga 4s and Ga 4p. A shell may have gaps between its marks, so its centre is a mean and needn't be a level. Weight in a distant band can pull a mark far out, and the centre too.", "Densities of states are of both spins, and are converged to about 5%, except beside narrow peaks and in dips. Those at the Fermi level are averaged over about 0.1 eV, so beside a steep edge they take in its tail.", "The rest of the states lies in shells that aren't named, such as most elements' outer s, or in no orbital, as between the atoms. Most metals' empty p shells aren't projected on, so their neighbours' counts and shares take in part of that weight."], "structure": {"cell": {"a": 11.322}, "sites": [["Ni", "48g", 0.125, 0.3669, 0.8831], ["Zn", "16a", 0, 0, 0], ["Ga", "48f", 0.0112, 0, 0.25]], "relaxed_in": "r²SCAN", "starting_structure": "a calculated one from the Materials Project"}, "values": {"filled_shells": {"Ni 3d": {"electrons_per_atom": 8.9, "centre_eV": -2.2, "lower_mark_eV": -3.8, "upper_mark_eV": -1.1}, "Zn 3d": {"electrons_per_atom": 10.0, "centre_eV": -7.56, "lower_mark_eV": -7.9, "upper_mark_eV": -6.9}, "Ga 4s": {"electrons_per_atom": 1.2, "centre_eV": -7.39, "lower_mark_eV": -10.4, "upper_mark_eV": -3.5}, "Ga 4p": {"electrons_per_atom": 2.5, "centre_eV": -4.25, "lower_mark_eV": -8.7, "upper_mark_eV": -1.0}}, "states_at_the_fermi_level_per_eV_per_atom": 0.33, "mean_states_per_eV_per_atom_in_ranges_from_the_fermi_level": {"−1.5 to 0 eV": 0.67, "−0.3 to 0 eV": 0.32, "0 to 0.3 eV": 0.36, "0 to 1.5 eV": 0.29}, "shares_at_the_fermi_level_percent": {"Ni 3d": 53, "Ga 4p": 32, "Ga 4s": 4, "the rest": 10}, "states_at_the_fermi_level_per_eV_per_atom_of_its_element": {"Ni 3d": 0.41, "Zn 3d": 0.009, "Ga 4s": 0.034, "Ga 4p": 0.25}}, "ground_state": {"method": "r²SCAN", "program": "our DFT code", "energy_above_hull_meV_per_atom": 0, "magnetic_order": "none"}, "notes_on_the_results": {"notes": ["Within 1.5 eV of the Fermi level the density of states, per eV and atom and averaged over about 0.1 eV, is highest (2.41) at the lower end of that range. Within 1.5 eV of the Fermi level it is lowest (0.20) at +0.50 eV."]}, "run_times": {"this_property": ["Our DFT code, r²SCAN single point with density of states (56 atoms, 5×5×5 k-mesh, 8×8×8 k-mesh for the density of states): 3.3 min on 16 vCPUs (AMD EPYC)."]}}